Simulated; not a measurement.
{"formula": "Sr2Cr2O7", "space_group": "C2/m", "property": "relaxed structure and formation energy", "method": {"name": "r²SCAN+U (U = 1 eV on Cr)", "program": "our DFT code", "known_error": "On oxides and halides with a U in our tests, it missed measured formation enthalpies by 0.03 eV per atom and volumes by 1% on average. Its competing phases and elements may have used any of our builds. Put on one zero, their energies agreed within 0.13 meV per atom in nine of ten, but about one magnetic run in fifty ended in another state."}, "notes": ["A learned potential took the relaxation's first steps, and DFT finished it. No distortion of lower symmetry was looked for, except any that an order of spins or orbitals brings, so the crystal may be unstable against one.", "The hull is built from a list of measured and predicted phases of these elements, in the same method. Most of those were relaxed by a learned potential and then loosely by DFT, which in a few left the potential's cell as it was.", "The energies of the metals with a U, and of O₂, F₂ and Cl₂, each have a shift that is fitted to measured formation enthalpies.", "A label such as O1 counts that element's sites, in the structure's order.", "The formation energy is relative to fcc Sr (ferromagnetic in r²SCAN, unlike the real metal; the moments lower that metal by about 8 meV per Sr atom), Cr's fitted energy and O₂'s fitted energy.", "Its gap is called direct or indirect in the zone of the magnetic cell, which is twice as large as the crystal's primitive cell and folds its bands.", "r²SCAN+U can choose the wrong magnetic order, or give one to a crystal that really has none."], "caution": "Some of these results are doubtful; see the notes after them.", "values": {"formation_energy_eV_per_atom": -2.453, "energy_above_hull_meV_per_atom": 111, "band_gap_eV": 0.51, "gap_is_direct": true, "least_direct_gap_eV": 0.51, "density_g_per_cm3": 3.64, "volume_Å3_per_atom": 16.24, "magnetic_order": "antiferromagnetic", "kind_of_order_is_decided_in_this_method": false, "net_moment_μB_per_formula_unit": 0.0, "dimensions_of_bonding": 3, "is_polar": false, "nearest_neighbours_Å": {"Cr–O": 1.67, "Sr–O": 2.49}, "neighbours": {"Sr": "6 O (2 at 2.49, 2 at 2.50 and 2 at 2.53 Å)", "Cr": "4 O (1 at 1.67, 2 at 1.68 and 1 at 1.75 Å) [CrO₄ tetrahedron]", "O1": "2 Cr at 1.75 Å (180° apart)", "O2": "1 Cr at 1.67 Å and 2 Sr at 2.50 Å", "O3": "1 Cr at 1.68 Å and 2 Sr at 2.49 and 2.53 Å"}, "shortest_distances_of_other_pairs_Å": {"Cr–Cr": 3.49, "Sr–Cr": 3.77, "Sr–Sr": 3.85}, "lowest_mixture_of_other_formulas": [{"formula": "SrCrO4", "space_group": "P2_1/c", "share_of_atoms": 0.545, "formation_energy_eV_per_atom": -2.479, "structure_is_from": "the Materials Project"}, {"formula": "Sr3Cr2O8", "space_group": "C2", "share_of_atoms": 0.295, "formation_energy_eV_per_atom": -2.668, "structure_is_from": "the Materials Project"}, {"formula": "SrCr2O4", "space_group": "Pmmn", "share_of_atoms": 0.159, "formation_energy_eV_per_atom": -2.66, "structure_is_from": "the Materials Project"}], "energy_above_that_mixture_meV_per_atom": 111}, "structure": {"cell": {"a": 7.51, "b": 9.754, "c": 4.964, "beta": 100.71}, "sites": [["Sr", "4g", 0, 0.3025, 0], ["Cr", "4i", 0.2161, 0, 0.4175], ["O", "2c", 0, 0, 0.5], ["O", "4i", 0.3661, 0, 0.7117], ["O", "8j", 0.2366, 0.1421, 0.2338]], "relaxed_in": "r²SCAN+U (U = 1 eV on Cr)", "before_relaxation": {"source": "a calculated one from the Alexandria database", "space_group": "C2/m", "cell": {"a": 7.653, "b": 9.767, "c": 5.091, "beta": 100.94}, "sites": [["Sr", "4g", 0, 0.2996, 0], ["Cr", "4i", 0.2184, 0, 0.4175], ["O", "2c", 0, 0, 0.5], ["O", "4i", 0.3656, 0, 0.7109], ["O", "8j", 0.2396, 0.1413, 0.2266]]}}, "repeats": [{"of": "relaxation and ground state", "report": ["VASP relaxed Sr₂Cr₂O₇ again in r²SCAN+U, from our DFT code's structure and magnetic order, with VASP's own PAW files. Our DFT code's values are in brackets.", "It has space group C2/m, with a = 7.524 Å (7.510 Å), b = 9.737 Å (9.754 Å), c = 4.968 Å (4.964 Å), β = 100.68° (100.71°), and no atom shifted by more than 0.008 Å within the cell.", "Formation energy: −2.457 eV per atom (−2.453).", "Volume: 16.26 Å³ per atom (16.24).", "Gap: 0.66 eV (0.51).", "Largest site moment: 0.78 μB (0.79).", "VASP's U acts within its atomic spheres, on other orbitals than our DFT code's, so the codes differ more than they would without a U. VASP's fitted energies for Cr and O were matched to our DFT code's results, so the formation energies agree partly by construction.", "The repeat ended in the magnetic order that it was started in.", "VASP can't search for the lowest filling of the d orbitals, so it was started from the one that our DFT code found, and kept that. Started from free atoms instead, it finds the same filling."], "run_times": {"this_calculation": ["The learned potential PET-OMat, finite-difference Hessian to precondition DFT's relaxation (22 atoms): 11 s on 4 vCPUs (AMD EPYC)."]}}], "notes_on_the_results": {"notes": ["Through its 6 O, Sr shares edges with 3 Sr, and corners with 6 Cr. Through its 4 O, Cr shares corners with 6 Sr and 1 Cr (Cr–O–Cr 180°).", "No other structure of this formula was found to lie lower.", "The magnetic order is undecided, since the lowest states are too close to rank with confidence.", "The gap depends on the order: in r²SCAN+U and on the same k-points, another state, with a net moment of 2.0 μB per formula unit, has a gap that is 0.25 eV narrower.", "In its magnetic order, a distortion shifts atoms by up to 0.02 Å, which is averaged out in the structure that is given.", "Occupations of the d shells' natural orbitals, out of 1 for each spin, with U = 1 eV on Cr: Cr, majority 0.83, 0.60, 0.43, 0.42, 0.36 and minority 0.38 × 2, 0.33, 0.31, 0.27.", "The electrons with a U may settle in several states, and this is the lowest that a search found in this cell.", "In our tests on oxides of tetravalent or pentavalent Cr, so narrow a gap in r²SCAN with a U was typically a quarter of HSE06's. So it may be several times too narrow, though the only one that we could set against measurement was too wide."]}, "run_times": {"relaxation_and_ground_state": ["The learned potential PET-OMat, first guess at the structure, which DFT may not use (11 atoms): 7 s on 4 vCPUs (AMD EPYC).", "Our DFT code, r²SCAN+U single point, 14 runs: from 17 s (11 atoms, 120 k-points, light settings) to 51 s (11 atoms, 120 k-points, spin-polarised, light settings) on 4 vCPUs (Intel Xeon), summing to 7.2 min.", "Our DFT code, r²SCAN+U single point, 22 runs (spin-polarised): from 9 s (11 atoms, 120 k-points, light settings) to 4.2 min (44 atoms, 80 k-points) on 16 vCPUs, summing to 12 min.", "Our DFT code, r²SCAN+U search for the lowest filling of the orbitals, 3 runs (spin-polarised, light settings): from 28 s (22 atoms, 2×2×2 k-mesh) to 3.2 min (11 atoms, 16 k-points) on 4 vCPUs (Intel Xeon), summing to 6.5 min.", "Our DFT code, r²SCAN+U relaxation, 11 runs (spin-polarised): from 10 s (11 atoms, 120 k-points, 2 steps) to 6.3 min (44 atoms, 32 k-points, 26 steps) on 16 vCPUs, summing to 13 min.", "Our DFT code, r²SCAN+U single point with band energies, 2 runs (22 atoms, 160 k-points, spin-polarised): 43 s (bands at 37 k-points) and 49 s (bands at 140 k-points) on 16 vCPUs (AMD EPYC).", "Together these used 8.1 vCPU-hours."]}}